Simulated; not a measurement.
{"formula": "Fr2NbBr4Cl2", "space_group": "I4/mmm", "property": "electric field gradients and quadrupole couplings", "method": {"name": "r²SCAN+rVV10", "program": "dft", "known_error": "In our tests on 74 crystals, none a known magnet or with a U, 83 quadrupole couplings lay typically 10% from the measured ones, but small ones can be far off, and in four salts with nearly degenerate d orbitals Fe's Mössbauer splittings were mostly 1.6 to 3 times too large."}, "notes": ["The gradients are for atoms at rest. Vzz is the tensor's principal value of largest size. A coupling is the size of eQVzz/h, for the isotope's tabulated quadrupole moment Q (Stone, IAEA, INDC(NDS)-0833, 2021).", "We haven't compared a gradient at Fr with measurement, so the known error doesn't cover it.", "The gradients are those of the magnetic state, whose order, uneven filling of the orbitals or slight distortion can give a site a gradient or an asymmetry that the structure's symmetry forbids. Where it makes a site's atoms differ, the largest is given. An NQR line leaves out the hyperfine field of that order, which would split it.", "The values leave out spin–orbit coupling.", "The remaining notes are on the crystal's structure and ground state.", "Nearly all the compounds of Fr from which the hull is built are copies of like elements' compounds, so a missing competing phase is likelier than usual.", "Without a U, the gap in r²SCAN+rVV10 of a compound with moments on an open d shell can be several times too narrow.", "r²SCAN+rVV10 can choose the wrong magnetic order, or give one to a crystal that really has none."], "structure": {"cell": {"a": 7.677, "c": 10.427}, "sites": [["Fr", "4d", 0, 0.5, 0.25], ["Nb", "2a", 0, 0, 0], ["Br", "8h", 0.2403, 0.2403, 0], ["Cl", "4e", 0, 0, 0.229]], "relaxed_in": "r²SCAN+rVV10", "starting_structure": "a guess, made by putting other elements into another crystal's structure, with its cell estimated from like compounds, by learned potentials and a fit to DFT's volumes"}, "values": {"sites": {"Fr": {"Vzz_1e21_V_per_m2": -6.17, "asymmetry": 0.0}, "Nb": {"Vzz_1e21_V_per_m2": 8.58, "asymmetry": 0.0, "isotope": "93Nb", "quadrupole_coupling_size_MHz": 66.4, "highest_NQR_line_MHz": 11.1}, "Br": {"Vzz_1e21_V_per_m2": 18.3, "asymmetry": 0.49, "isotope": "79Br", "quadrupole_coupling_size_MHz": 136, "highest_NQR_line_MHz": 70.9}, "Cl": {"Vzz_1e21_V_per_m2": 5.72, "asymmetry": 0.0, "Vzz_axis": "along c (towards a neighbouring Nb)", "isotope": "35Cl", "quadrupole_coupling_size_MHz": 11.3, "highest_NQR_line_MHz": 5.65}}}, "ground_state": {"method": "r²SCAN+rVV10", "program": "dft", "energy_above_hull_meV_per_atom": 0, "magnetic_order": "antiferromagnetic"}, "notes_on_the_results": {"notes": ["By Löwdin's projections, Cl's p orbital along the axis of Vzz holds 1.74 electrons, and the two across it 1.85 each on average. These counts move charge from anions to cations, so they compare only between sites with like neighbours, and to about 0.03 electron. In our tests an imbalance of under 0.2 electron followed the gradient poorly."]}, "run_times": {"this_property": ["r²SCAN+rVV10 single point with electric field gradients (18 atoms, 64 k-points, spin-polarised): 57 s on 16 vCPUs (Intel Xeon).", "r²SCAN+rVV10 single point (18 atoms, 64 k-points, spin-polarised): 26 s on 16 vCPUs (Intel Xeon).", "Together these used 22 vCPU-minutes."]}}